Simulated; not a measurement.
{"formula": "TeO2", "space_group": "Fdd2", "property": "band gap's change with temperature", "method": {"name": "the non-adiabatic theory of Allen, Heine and Cardona, with r²SCAN's electrons and harmonic phonons from displaced atoms in a supercell", "program": "VASP 6.6.1, with our DFT code for the Born charges and the electronic permittivity; UPET 0.3.1 for the learned potentials; phonopy 4.13.0 to test the phonons; and our own scripts for the force constants, the longest polar waves and Fröhlich's estimate", "known_error": "In our tests on tetrahedral group IV, III–V and II–VI semiconductors, 12 slopes near 300 K were typically 12% off measurement, mostly too gentle, and 15 zero-point shifts 40% off (most against the values in Miglio et al., arXiv:2011.12765), mostly too large in size, but other crystals may err far more: in LiH the method missed nearly all of the gap's measured fall from 0 to 300 K."}, "notes": ["The phonons were calculated in one supercell, of 96 atoms and with one wave vector for its electrons, and interpolated to a mesh of 22×22×22, with a correction for longer polar waves.", "A broadening of the levels by 20 meV leaves the polar phonons' part of the slope unsure by about 20%, and usually too steep.", "The interpolation has the atoms' dipoles but not their quadrupoles, which overstates the piezoelectric coupling to sound, and can steepen the gap's fall by a few hundredths of a meV/K.", "With Te, spin–orbit coupling can change an edge and its shift.", "Each shift, and each change of the cell, is from the static crystal, whose atoms are at rest. A band edge's shift is positive upward in energy. The edges' wave vectors are the ground state's, and a real or warm crystal may order its valleys otherwise. Excitons, spin–orbit coupling and the phonons' anharmonicity are left out.", "Fröhlich's binding, αħω, is what the field of the polar phonons alone would give a carrier at its band edge, and is only for comparison. Its mass is the square of the mean of √m over directions and over the edge's bands, a polar phonon's energy from the edge.", "A band edge's k is in the reciprocal vectors of the cell that is given.", "The remaining notes are on the crystal's structure and ground state.", "The gap in r²SCAN is typically 20 to 30% too narrow, by our tests."], "caution": "Some of these results are doubtful; see the notes after them.", "structure": {"cell": {"a": 8.207, "b": 10.389, "c": 4.496}, "sites": [["Te", "8a", 0, 0, 0], ["O", "16b", 0.1015, 0.1879, 0.9641]], "relaxed_in": "r²SCAN", "starting_structure": "a calculated one from the Alexandria database"}, "values": {"slope_at_300_K_meV_per_K": null, "zero_point_shift_meV": null, "shift_at_300_K_meV": null}, "ground_state": {"method": "r²SCAN", "program": "our DFT code", "energy_above_hull_meV_per_atom": 15, "band_gap_eV": 3.56, "band_gap_with_spin_orbit_eV": 3.52, "magnetic_order": "none"}, "notes_on_the_results": {"notes": ["No value is given.", "In r²SCAN a phonon branch is imaginary or nearly so between the wave vectors that were calculated.", "Either the crystal is close to a distortion or the interpolation fails, and harmonic averages can't be trusted.", "Halving that mesh moves the shifts at 0 and 300 K by 1 and 330 meV, and the slope by 1.08 meV/K, which is too much to trust them.", "The run's numbers follow all the same, and may be far off.", "At a fixed lattice, zero-point motion moves the valence edge (at a point near k = (0.27, 1, 0.45)) by +225 meV and the conduction edge (at Γ) by −191, and so the gap by −415.", "At 300 K these are +662, −444 and −1106 meV.", "For comparison, the long-range field of polar phonons alone would bind a hole by 224 meV (α = 3.5, with ⟨√m⟩² = 2.2 electron masses), and an electron by 125 meV (α = 1.9, with ⟨√m⟩² = 0.68 electron masses).", "That is Fröhlich's αħω, with ε∞ = 4.4, ε₀ = 16.7 and a mean polar phonon of 65 meV.", "The phonons' mean energy is 42 meV.", "The atoms' root mean square displacements along one axis at 0 and 300 K are, in pm: O 6.2 and 12.3; Te 3.7 and 10.8.", "The crystal distorts, or has imaginary modes at rest or under a slight strain, in the learned potential PET-OMAD, which relaxes the structure in place of DFT.", "The thermal expansion is left out, since in the learned potential PET-MAD, which relaxes the structure in place of DFT, the crystal's phonons, averaged over its pulls and pushes, have an imaginary mode of 38i cm⁻¹.", "It may be unstable, or turn so under a slight strain, but a potential can also invent such a mode.", "Without the expansion there are no totals.", "At a fixed lattice, the gap changes by −2.628 meV/K near 300 K.", "None of these shifts is settled.", "Some phonons come out imaginary or next to zero from the interpolation, and the imaginary ones are left out.", "In a first supercell, of 48 atoms, a phonon branch came out imaginary or nearly so between the calculated wave vectors, so the run was repeated in one of 96 atoms, whose result this is.", "In the first supercell the gap's shifts at a fixed lattice, at 0 and 300 K, were −415 and −1048 meV, with a slope of −2.433 meV/K, and may be far off.", "In VASP's runs for the vibrations, the gap between the wave vectors of the ground state's edges is 3.52 eV before any shift.", "The remaining notes are on the crystal's structure and ground state.", "The crystal lies 15 meV per atom above another structure of this formula, a measured one (COD 1520934) in space group P2_12_12_1.", "Another structure of this formula, a measured one (COD 1530871) in space group P4_32_12, lies 14 meV per atom below the crystal."]}, "run_times": {"this_property": ["Our DFT code, r²SCAN single point (6 atoms, 5×5×5 k-mesh): 10 s on 4 vCPUs (Intel Xeon).", "Our DFT code, r²SCAN DFPT permittivity and Born charges with their ground state (6 atoms, 5×5×5 k-mesh, further k-points of its own for the field's response): 12 s on 4 vCPUs (AMD EPYC).", "The learned potential PET-OMAD, relaxation, and quasi-harmonic phonons in supercells (6-atom unit cell): 93 s on 4 vCPUs (AMD EPYC).", "The learned potential PET-MAD, relaxation, and quasi-harmonic phonons in supercells (6-atom unit cell): 1.9 min on 4 vCPUs (AMD EPYC).", "Our DFT code, r²SCAN single point with band energies, 3 runs (6 atoms, 5×5×5 k-mesh): from 6 s (bands at 7 k-points) to 6 s (bands at 11 k-points) on 4 vCPUs (AMD EPYC), summing to 18 s."]}}